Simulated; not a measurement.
{"formula": "Mn2Fe", "space_group": "I4/mmm", "property": "magnetocrystalline anisotropy and orbital moments", "method": {"name": "r²SCAN with spin–orbit coupling, in the projected form, by second variation, summed by tetrahedra", "program": "dft", "known_error": "On 20 ferromagnetic metals in our tests, given their measured structures and orders, it had the measured easy direction for 16 and the anisotropy constant within a factor of two for 10, but another order can reverse its sign. r²SCAN has no unique form for spins that can tilt. On 60 random magnets with small cells, in the DFT code but with smearing, older PAW data and coarser k-meshes, the spin–orbit part in its multicollinear form, which we trust less, differed from the projected form's by a median of 21%, and had the other sign for 6. In the projected form, second variation came within 10% of self-consistent runs for 56 of the 58 of those that had both."}, "notes": ["These values belong to the calculated collinear order, which may well not be the real one, and another order would have others.", "In the calculated order, spins are opposed in all of the Mn–Mn pairs at 2.55 Å and in none of the Fe–Mn pairs at 2.57 Å. The real crystal's pattern can be another.", "The anisotropy is for 0 K, and includes the dipolar energy. We haven't tested the orbital moments against measurements.", "The remaining notes are on the crystal's structure and ground state.", "r²SCAN puts the magnetic metals Cr, Fe and Co too low in energy beside many of their compounds, so one that has been made can seem unstable, most of all where that element is among its competing phases.", "r²SCAN can give a metal moments that are too large, or that the real one lacks, and can choose the wrong order.", "r²SCAN's large moments on Mn made several metals' volumes over 5% too large in our tests."], "caution": "The crystal's structure or ground state is in some doubt; see the notes after the results.", "values": {"anisotropy_constant_MJ_per_m3": -2.56, "anisotropy_energy_meV_per_magnetic_atom": -0.21, "easy_plane_at_right_angles_to": "c", "direction_is_clear_of_the_k_point_error": true, "orbital_moments_μB": {"spins along c": {"Mn": 0.005, "Fe": 0.048}, "spins along a": {"Mn": 0.005, "Fe": 0.049}}}, "structure": {"cell": {"a": 2.974, "c": 8.809}, "sites": [["Mn", "4e", 0, 0, 0.3323], ["Fe", "2a", 0, 0, 0]], "relaxed_in": "r²SCAN", "starting_structure": "a calculated one from the Alexandria database"}, "ground_state": {"method": "r²SCAN", "program": "dft", "energy_above_hull_meV_per_atom": 50, "magnetic_order": "antiferromagnetic"}, "notes_on_the_results": {"notes": ["Spin–orbit coupling is added to the collinear state by second variation. In r²SCAN the spin moments within atomic spheres are Mn ±3.32, Fe ±2.89 μB. The magnetic atoms are taken to be those of Mn and Fe.", "The spins lie in the plane at right angles to c. Along c they cost 0.208 meV per magnetic atom more, so K = −2.56 MJ/m³, to within about 0.01 from the k-points and how they are summed. The order has less symmetry than the crystal, and these directions are for one of its domains.", "In meV per magnetic atom, the energy along a less that along c is made of −0.046 from spin–orbit coupling in second variation with smearing, −0.002 from removing the smearing and −0.160 from the dipolar fields between the atoms (without a sample's shape). Half the change in each element's spin–orbit energy is Mn −0.032, Fe −0.014. That splits what two elements cause together equally between them, and would add up to the first part if second order were exact.", "Orbital moments are means over a site's atoms, projected on orthogonalised (Löwdin) atomic orbitals, in second variation, and positive where parallel to the atom's spin.", "The dipolar part is summed over the spin density of the run without spin–orbit coupling. It leaves out each atom's field on itself, taking an atom to be all the points that lie nearest to it. With touching spheres as the atoms, it would be −0.157 meV per magnetic atom, in place of −0.160.", "In its projected form, r²SCAN sees the spin density only along the direction that is being tested, so a tilt of the spins away from that direction has no exchange field.", "The finest k-mesh has 2,808 points. The directions' energies are summed on it by tetrahedra, which have no smearing but converge more slowly with the k-mesh. The density, the spin and orbital moments and the elements' shares have a Gaussian smearing of 0.1 eV. The PAW data and the cutoff, of 561 eV, are the defaults of the DFT code.", "The remaining notes are on the crystal's structure and ground state.", "The crystal's relaxation moved far from the starting structure.", "The crystal's relaxation began in space group C2/m with 6 atoms in the primitive cell, and ended within 0.03 Å of the higher symmetry of space group I4/mmm."]}, "run_times": {"this_property": ["r²SCAN single point (12 atoms, 351 k-points, spin-polarised): 15 s on 8 vCPUs (Intel Xeon).", "NumPy and SciPy, dipolar sum over the spin density: 3 s on 8 vCPUs (Intel Xeon).", "r²SCAN single point with force-theorem magnetic anisotropy, continued from the converged state (12 atoms, 351 k-points, 2,808-point k-mesh for the non-self-consistent bands, spin-polarised): 4.1 min on 8 vCPUs (Intel Xeon).", "Together these used 35 vCPU-minutes."]}}